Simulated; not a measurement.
{"subject": "Diffusion of one Cu adatom on monolayer h-BN", "series": ["Adatoms on monolayer h-BN, in which the adatom changes", "Cu adatoms on free-standing monolayers, in which the monolayer changes"], "substrate": "The cell has B₂₅N₂₅ and one adatom, in 12.50 × 12.50 Å at 60°, and is 15.5 Å high. The sheet is free-standing, with no atom held, and its unstrained r²SCAN+rVV10 lattice constant is 2.499 Å. The clean slab was relaxed in each semilocal method, also from one random shake, which found nothing lower by over 0.02 eV.", "method": {"r²SCAN+rVV10": "Plane-wave PAW in the DFT code, with a cutoff of 510 eV (the middle of a smooth one), 2 × 2 k-points centred on Γ, Gaussian smearing of 0.01 eV extrapolated to zero, and a dipole correction. Spin is collinear, with a free moment. Each site and saddle is converged to 0.03 eV/Å on DFT's own forces, and each saddle's DFT curvature along its path is negative or nearly zero, unless a doubt says otherwise. Forces had an SCF tolerance of 1e-6 eV an atom, which is looser than the default. Each energy had the default, and the program's search for lower electronic states.", "rev-vdW-DF2": "Converged in the same way at its own lattice constant (+0.4%), with a cutoff of 510 eV. r²SCAN+rVV10's points didn't give its barriers, so it had a search of its own, from those paths.", "PBEsol": "Converged in the same way at its own lattice constant (+0.2%), with a cutoff of 510 eV. Its points began at r²SCAN+rVV10's, and it had no search of its own for other sites or paths.", "HSE06+D3(BJ)": "Single points on r²SCAN+rVV10's structures, at 510 eV, with the search for lower electronic states. D3 has its published weights, under which its coefficients can jump along a path, so the barriers are HSE06's without it. Only each route's highest saddle was repeated.", "search": "The learned potential PET-MAD-S v1.6.0 and then PET-OMat-S v1.0.0, corrected to this case's 16 r²SCAN+rVV10 points, proposed the structures. From 6 unlike places it found 1 site and traced 1 path between sites. Exchange with the surface's atoms isn't covered. Every energy here is DFT's, but which sites a saddle joins, and the stability of each point in other directions, rest on that corrected potential.", "left_out": "The energies have no zero-point or thermal part, and no spin–orbit coupling. The cell is neutral, and the surface has no defects but those named."}, "known_errors": ["Against 87 measured barriers on flat faces, mostly of metals, r²SCAN+rVV10's median error is 26% (0.08 eV), more often too high than too low, which misses our mark of 20%. Between cases that share an adatom or a substrate and differ by over 0.1 eV, it has the right order in 169 of 186 pairs, with a mean error of 47% of the mean difference. The measurements have errors too, and those of different laboratories sometimes differ severalfold. Only 9 of them aren't on metals (Ge(001), Si(001), TiO2(110), graphene), and there the median error is 31% (0.09 eV), or 26% in PBEsol.", "Against 26 measured adsorption energies of metal atoms, nearly all on metals, r²SCAN+rVV10's median error is 26% (0.53 eV; always guessing the measured median gives 15%), and it binds too strongly in 21. That misses our mark of 10%.", "A harder search from other starts, begun on another potential, was made for 10 random cases of this sort. It changed 1 of 8 barriers by over 0.03 eV (+0.03 eV), and 1 more had a value in only one of the searches. Rearranged structures are only met by chance, and it met one over 0.1 eV below the usual search's lowest in none of those cases. In one its lowest site was 0.4 eV (15%) higher.", "In 5 random cases on sheets, a wider cell changed barriers by a mean of 0.01 eV (2% of their mean size) and at most 0.02 eV, and adsorption energies by a mean of 0.03 eV (1% of their mean size) and at most 0.08 eV. In 1 case the larger cell gave no barrier."], "meanings": "An adsorption energy is from the clean slab and the free atom, and is negative where the atom binds. A barrier for hopping is the highest saddle on the lowest route that was found from the adatom's lowest site to a copy of it, less that site's energy. A structure counts as rearranged, and not as a site, if an atom of the slab has left its place, or if the adatom lies over 2 Å below where it would touch the slab from above (by covalent radii).", "energies_eV": {"barrier for hopping, in the easiest direction": {"r²SCAN+rVV10": 0.147, "rev-vdW-DF2": 0.093, "PBEsol": 0.127, "HSE06": 0.075}, "adsorption energy": {"r²SCAN+rVV10": -0.575, "rev-vdW-DF2": -0.36, "PBEsol": -0.477, "HSE06+D3(BJ)": -0.244}}, "agreement_between_methods": ["The barrier for hopping spans 0.072 eV among these 4 methods, or 65% of their mean size.", "The adsorption energy spans 0.331 eV among these 4 methods, or 80% of their mean size.", "They agree on the sign of each energy that more than one of them gives."], "rates_per_second": {"about": "At 25, 100, 250 and 400 °C, for crossing one copy of that saddle from the site that its barrier counts from, by transition-state theory with no tunnelling or recrossing. Every method takes r²SCAN+rVV10's prefactors, which treat the adatom alone, on a held slab, as a quantum harmonic oscillator. The prefactors haven't been checked against measurements, and an error of 0.1 eV in a barrier changes a rate 49-fold at 25 °C and 5.6-fold at 400 °C.", "hopping, in the easiest direction": {"prefactor": "2.0e12, 2.0e12, 2.0e12, 2.0e12 (from vibrations of 1.1, 1.1 and 4.0 THz at the site, and 0.8 and 2.8 THz across the saddle)", "note": "The barrier is under 3 kT from 25 °C in HSE06, and from 100 °C in rev-vdW-DF2, and from 250 °C in PBEsol, and from 400 °C in r²SCAN+rVV10. The motion is then no longer by separate hops, and the rate is only a scale.", "r²SCAN+rVV10": "6.5e9, 2.1e10, 7.6e10, 1.6e11", "rev-vdW-DF2": "5.3e10, 1.1e11, 2.5e11, 4.0e11", "PBEsol": "1.4e10, 3.8e10, 1.2e11, 2.2e11", "HSE06": "1.1e11, 1.9e11, 3.7e11, 5.4e11", "fastest_over_slowest": "16, 9.4, 4.9, 3.5"}}, "routes_in_r²SCAN+rVV10": {"barrier for hopping, in the easiest direction": "Routes of this height span the whole plane. On the corrected potential one of them has 1 move, of 2.5 Å, and advances by (1.2, 2.2) Å."}, "sites_and_saddles_in_r²SCAN+rVV10": {"lowest site": {"place": "the site above N", "nearest_neighbours_A": "1 N at 2.10, 1 B at 2.58, 2 B at 2.59", "height_over_the_clean_slab's_outermost_atom_A": 2.17, "most_displaced_atom_of_the_slab": "N, by 0.07 Å", "adatom's_Bader_charge_e": 0.01, "adatom's_Hirshfeld_moment_muB": 0.82, "cell's_moment_muB": 1.0, "highest_filled_and_lowest_empty_level_at_the_sampled_k_points_from_the_vacuum_eV": {"r²SCAN+rVV10": [-4.34, -2.78], "HSE06+D3(BJ)": [-4.27, -2.39]}, "atoms_around_the_adatom_A": "Cu 0.00 0.00 0.00; N 0.00 -0.01 -2.10; B 0.00 1.45 -2.14; B 1.26 -0.74 -2.13; B -1.27 -0.74 -2.13; N 1.25 2.16 -2.17; N -1.25 2.16 -2.17; N 2.50 -0.01 -2.17; N -2.51 -0.01 -2.17; N 1.25 -2.18 -2.17; N -1.25 -2.18 -2.17; B 2.50 1.44 -2.17; B -2.50 1.44 -2.17; B 0.00 -2.90 -2.16"}, "saddle of the hop": {"energy_over_the_lowest_site_eV": 0.147, "place": "0.6 Å from the site above B", "nearest_neighbours_A": "1 B at 2.27, 2 N at 2.53", "height_over_the_clean_slab's_outermost_atom_A": 2.2, "most_displaced_atom_of_the_slab": "B, by 0.03 Å", "adatom's_Bader_charge_e": 0.03, "adatom's_Hirshfeld_moment_muB": 0.79, "cell's_moment_muB": 1.0, "highest_filled_and_lowest_empty_level_at_the_sampled_k_points_from_the_vacuum_eV": {"r²SCAN+rVV10": [-4.53, -3.06], "HSE06+D3(BJ)": [-4.41, -2.66]}, "adatom's_rough_share_of_the_motion_along_the_path": 0.9, "atoms_around_the_adatom_A": "Cu 0.00 0.00 0.00; B -0.54 0.31 -2.18; N -0.53 -1.14 -2.20; N 0.72 1.03 -2.20; B 0.72 -1.86 -2.21; B 1.98 0.30 -2.21; N -1.79 1.03 -2.23; N 1.97 -1.14 -2.22; B -1.79 -1.86 -2.20; B 0.72 2.48 -2.20; B -1.78 2.47 -2.21; B -3.03 0.31 -2.21; N -3.03 -1.14 -2.20; N -0.53 3.19 -2.20; N 0.72 -3.30 -2.21; N 3.22 1.03 -2.21"}}, "in_the_other_searches": {"rev-vdW-DF2": {"lowest site": {"place": "the site above N", "nearest_neighbours_A": "1 N at 2.17, 1 B at 2.65, 2 B at 2.66", "size_of_the_adatom's_moment_muB": 0.8}, "saddle of the easiest hop": {"place": "the site above B", "nearest_neighbours_A": "1 B at 2.33", "size_of_the_adatom's_moment_muB": 0.78}}}, "clean_surface": {"band_edges_on_a_Γ_centred_3x3_mesh_from_the_vacuum_eV": {"r²SCAN+rVV10": [-6.04, -0.84], "HSE06+D3(BJ)": [-6.57, -0.9]}, "the_same_at_the_k_points_of_the_adatom's_runs,_which_can_miss_the_edges": {"r²SCAN+rVV10": [-6.23, -0.84], "HSE06+D3(BJ)": [-6.77, -0.9]}}, "free_atom": {"moment_muB": {"r²SCAN+rVV10": 1.0, "rev-vdW-DF2": 1.0, "PBEsol": 1.0, "HSE06+D3(BJ)": 1.0}}, "run_times": ["r²SCAN+rVV10 scan of a sheet's lattice constant in the DFT code (2 atoms): 7 s on 8 vCPUs (AMD EPYC).", "r²SCAN+rVV10 relaxation of a clean slab (50 atoms): 38 s on 16 vCPUs (AMD EPYC).", "search for sites and paths on the learned potential PET-MAD-S v1.6.0 (51 atoms): 42 s on 8 vCPUs (Intel Xeon).", "r²SCAN+rVV10 single points that steer the search in the DFT code, 4 runs (51 atoms): 26 to 78 s each on 16 vCPUs (AMD EPYC, AMD EPYC 9755, Intel Xeon).", "search for sites and paths on the learned potential PET-OMat-S v1.0.0, corrected to the DFT points so far, 5 runs (51 atoms): 53 to 158 s each on 8 vCPUs (AMD EPYC, Intel Xeon).", "r²SCAN+rVV10 points that settle a minimum, and its search for lower states, in the DFT code (51 atoms): 85 s on 16 vCPUs (AMD EPYC).", "r²SCAN+rVV10 points that settle a saddle, and its search for lower states, in the DFT code (51 atoms): 435 s on 16 vCPUs (AMD EPYC).", "r²SCAN+rVV10 single point of a clean slab, with the search for lower states, in the DFT code (50 atoms): 35 s on 16 vCPUs (AMD EPYC).", "r²SCAN+rVV10 states of a free atom in the DFT code (1 atoms): 30 s on 8 vCPUs (AMD EPYC).", "r²SCAN+rVV10 single point of a clean slab, for its band edges, in the DFT code (50 atoms): 6 s on one H200.", "r²SCAN+rVV10 single points for the adatom's vibrations in the DFT code, 2 runs (51 atoms): 90 to 102 s each on 16 vCPUs (AMD EPYC, Intel Xeon).", "rev-vdW-DF2 scan of a sheet's lattice constant in the DFT code (2 atoms): 8 s on 8 vCPUs (AMD EPYC).", "rev-vdW-DF2 relaxation of a clean slab, 2 runs (50 atoms): 7 to 60 s each on 16 vCPUs (AMD EPYC).", "rev-vdW-DF2 single point of a clean slab, with the search for lower states, in the DFT code (50 atoms): 23 s on 16 vCPUs (AMD EPYC).", "rev-vdW-DF2 states of a free atom in the DFT code (1 atoms): 20 s on 8 vCPUs (AMD EPYC).", "rev-vdW-DF2 points that settle a minimum, and its search for lower states, in the DFT code, 2 runs (51 atoms): 84 to 138 s each on 16 vCPUs (AMD EPYC, Intel Xeon).", "rev-vdW-DF2 points that settle a saddle, and its search for lower states, in the DFT code (51 atoms): 243 s on 16 vCPUs (AMD EPYC).", "rev-vdW-DF2 single points that steer the search in the DFT code (51 atoms): 46 s on 16 vCPUs (Intel Xeon 6975P-C).", "PBEsol scan of a sheet's lattice constant in the DFT code (2 atoms): 7 s on 8 vCPUs (AMD EPYC).", "PBEsol relaxation of a clean slab, 2 runs (50 atoms): 7 to 28 s each on 16 vCPUs (AMD EPYC).", "PBEsol single point of a clean slab, with the search for lower states, in the DFT code (50 atoms): 20 s on 16 vCPUs (AMD EPYC).", "PBEsol states of a free atom in the DFT code (1 atoms): 11 s on 8 vCPUs (AMD EPYC).", "PBEsol points that settle a minimum, and its search for lower states, in the DFT code (51 atoms): 75 s on 16 vCPUs (Intel Xeon 6975P-C).", "PBEsol points that settle a saddle, and its search for lower states, in the DFT code (51 atoms): 77 s on 16 vCPUs (AMD EPYC).", "HSE06+D3(BJ) single point of a clean slab, with the search for lower states, in the DFT code (50 atoms): 27 s on one H200.", "HSE06+D3(BJ) states of a free atom in the DFT code (1 atoms): 29 s on 8 vCPUs (AMD EPYC).", "HSE06+D3(BJ) single point of a clean slab, for its band edges, in the DFT code (50 atoms): 14 s on one H200.", "HSE06+D3(BJ) single points, with the search for lower states, in the DFT code (51 atoms): 671 s on 32 vCPUs (AMD EPYC 9755)."]}